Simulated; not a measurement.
{"formula": "Pb4SnPoS4", "space_group": "R3m", "property": "band gap", "method": {"name": "HSE06, without phonons or spin–orbit coupling, but for the values that name the coupling", "program": "dft", "known_error": "In our tests on 56 compounds of Tl, Pb or Bi, HSE06 without spin–orbit coupling missed the measured gap by 0.5 eV on average, and was usually too wide."}, "notes": ["The change that spin–orbit coupling makes to the gap is from HSE06 made self-consistent with it.", "In our tests on 16 gaps under 4 eV, HSE06 with the coupling was 0.2 eV narrower than measured on average, and it can be 1 eV narrower in an ionic crystal.", "Coordinates of k are in the reciprocal axes of the conventional cell.", "The remaining notes are on the crystal's structure and ground state.", "Nearly all the compounds of Po from which the hull is built are copies of like elements' compounds, so a missing competing phase is likelier than usual."], "caution": "Some of these results are doubtful; see the notes after them.", "structure": {"cell": {"a": 4.279, "c": 52.235}, "sites": [["Pb", "3a", 0, 0, 0], ["Pb", "3a", 0, 0, 0.1921], ["Pb", "3a", 0, 0, 0.3972], ["Pb", "3a", 0, 0, 0.7947], ["Sn", "3a", 0, 0, 0.5871], ["Po", "3a", 0, 0, 0.2921], ["S", "3a", 0, 0, 0.0956], ["S", "3a", 0, 0, 0.4932], ["S", "3a", 0, 0, 0.698], ["S", "3a", 0, 0, 0.8907]], "relaxed_in": "r²SCAN+rVV10", "starting_structure": "a guess, made by putting other elements into another crystal's structure, with its cell estimated from like compounds, by learned potentials and a fit to DFT's volumes"}, "values": {"band_gap_eV": 0.54, "gap_type": "direct", "valence_top_at": "zone-boundary point k = (0, 0, 1.5)", "conduction_bottom_at": "zone-boundary point k = (0, 0, 1.5)", "least_direct_gap_eV": 0.54, "band_gap_with_spin_orbit_eV": 0.0}, "ground_state": {"method": "r²SCAN+rVV10", "program": "dft", "energy_above_hull_meV_per_atom": 37, "band_gap_eV": 0.38, "band_gap_with_spin_orbit_eV": 0.0, "magnetic_order": "none"}, "notes_on_the_results": {"notes": ["With the coupling, any gap is under 0.05 eV."]}, "run_times": {"this_property": ["HSE06 single point with band energies, 2 runs (10 atoms, bands at 4 k-points): 28 s (49 k-points) and 95 s (64 k-points) on 16 vCPUs.", "HSE06+SOC single point with band energies (10 atoms, 49 k-points, bands at 2 k-points): 3.8 min on 32 vCPUs (Intel Xeon).", "Together these used 2.6 vCPU-hours."]}}